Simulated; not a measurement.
{"formula": "Mg4TaPd5", "space_group": "P4/mmm", "property": "optical response and colour of a metal", "method": {"name": "r²SCAN", "program": "dft", "known_error": "In our tests on 21 metals, its reflectance near 633 nm missed the measured one by 4 percentage points in the median, but by 19 to 28 in copper, TiN and AuAl₂, and in an earlier test by 38 in VN."}, "notes": ["The spectrum is that of independent particles, without local fields or spin–orbit coupling. The free electrons' damping isn't calculated, but taken as 0.1 eV. The transitions between bands are smeared by 0.1 eV, and their lifetimes, which would smooth peaks and dips, are left out.", "A reflectance is a flat surface's at normal incidence, and the colour is that of its mirror reflection in daylight. They and ε are means over polarisations. The film is free-standing and has that mean ε, and the sunlight is AM1.5G. The sphere is far smaller than the wavelength, and a value for a range is a mean over photon energy.", "The lowest plasmon is taken as the first energy at which ε₁ rises through zero with an ε₂ under 2, or under 5 if that zero is sharp."], "structure": {"cell": {"a": 2.969, "c": 17.837}, "sites": [["Mg", "2g", 0, 0, 0.2061], ["Mg", "2g", 0, 0, 0.4022], ["Ta", "1a", 0, 0, 0], ["Pd", "1d", 0.5, 0.5, 0.5], ["Pd", "2h", 0.5, 0.5, 0.1045], ["Pd", "2h", 0.5, 0.5, 0.3041]], "relaxed_in": "r²SCAN", "starting_structure": "a calculated one from the Alexandria database"}, "values": {"unscreened_plasma_energy_of_free_electrons_eV": 5.34, "least_unscreened_plasma_energy_over_polarisations_eV": 5.17, "polarisation_of_plasmon_and_onset": "none, as they are those of the mean ε", "lowest_plasmon_eV": null, "interband_onset_eV": null, "reflectance_percent": {"450 nm": 53, "550 nm": 66, "633 nm": 62, "650 nm": 63}, "permittivity_at_633_nm": {"ε1": -7.6, "ε2": 15}, "interband_ε2": {"0.5 eV": 80, "0.75 eV": 54, "1 eV": 40, "1.25 eV": 23, "1.5 eV": 16, "2 eV": 15, "3 eV": 8.0, "5 eV": 6.1}, "plasmonic_quality_−ε1/ε2_at_633_nm": 0.5, "colour_CIELAB": {"L*": 84, "a*": -3, "b*": 9, "C*": 10}, "sunlight_absorbed_by_an_opaque_piece_percent": 31, "daylight_through_a_10_nm_film_percent": 32, "width_of_hyperbolic_range_eV": 0.0, "absorption_of_a_small_sphere_in_water_um2_per_um3": {"400 to 700 nm": 25, "700 to 1350 nm": 4.3}, "mean_interband_ε2_from_800_to_2500_nm": 39}, "ground_state": {"method": "r²SCAN", "program": "dft", "energy_above_hull_meV_per_atom": 40, "magnetic_order": "none"}, "notes_on_the_results": {"notes": ["The free electrons' plasma energy is 5.34 eV (5.2 across c and 5.7 along c). The mean ε₁ first rises through zero at 8.54 eV, but with an ε₂ of 2.5 that is too damped to count as a plasmon. With such a loss a zero counts only if its width is under a fifth of its energy, and this one's width is 5.21 eV. The mean ε has no plasmon up to 24 eV.", "The mean ε₂ of the transitions between bands is already over 1 at 0.3 eV, the lowest energy that is looked at, so no onset is given.", "At 633 nm, depending on the polarisation, it reflects 59% across c and 68% along c, a contrast of 9 points.", "The absorption of a small sphere of it in water has no strong, clear peak between 0.5 and 5 eV, but rises to 78 μm² per μm³ by 5 eV. The sphere's plasmon needs ε₁ near −3.5 and a small ε₂.", "From 4.47 eV to 4.76 eV, ε₁ is negative for one polarisation and positive for another, and that is the widest of several such stretches. But to count as hyperbolic it has to be larger in size than ε₂ in both, and no such range is 0.05 eV wide. Within that stretch it comes nearest at 4.64 eV, where ε is −1.3 + 6.5i across c and 0.73 + 6.8i along c."]}, "run_times": {"this_property": ["r²SCAN single point with independent-particle optics (10 atoms, 484 k-points, 242-point k-mesh for the optics, 152 bands, k·p interpolation between the k-points): 2.3 min on 4 vCPUs (AMD EPYC)."]}}